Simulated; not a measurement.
{"formula": "Ba2NiCuSb2", "space_group": "P-6m2", "property": "magnetocrystalline anisotropy and orbital moments", "method": {"name": "r²SCAN with spin–orbit coupling, in the projected form, by second variation, summed by tetrahedra", "program": "dft", "known_error": "On 20 ferromagnetic metals in our tests, given their measured structures and orders, it had the measured easy direction for 16 and the anisotropy constant within a factor of two for 10, but another order can reverse its sign. r²SCAN has no unique form for spins that can tilt. On 60 random magnets with small cells, in the DFT code but with smearing, older PAW data and coarser k-meshes, the spin–orbit part in its multicollinear form, which we trust less, differed from the projected form's by a median of 21%, and had the other sign for 6. In the projected form, second variation came within 10% of self-consistent runs for 56 of the 58 of those that had both."}, "notes": ["The anisotropy is for 0 K, and includes the dipolar energy. We haven't tested the orbital moments against measurements.", "An element's sites are numbered as they come in the structure."], "caution": "The crystal's structure or ground state is in some doubt; see the notes after the results.", "values": {"anisotropy_constant_MJ_per_m3": 0.15, "anisotropy_energy_meV_per_magnetic_atom": 0.16, "easy_axis": "c", "direction_is_clear_of_the_k_point_error": true, "orbital_moments_μB": {"spins along c": {"Ni": 0.029, "Sb2": -0.001}, "spins along a": {"Ni": 0.028, "Sb2": 0.003}}}, "structure": {"cell": {"a": 4.465, "c": 9.794}, "sites": [["Ba", "2g", 0, 0, 0.2463], ["Ni", "1c", "1/3", "2/3", 0], ["Cu", "1f", "2/3", "1/3", 0.5], ["Sb", "1d", "1/3", "2/3", 0.5], ["Sb", "1e", "2/3", "1/3", 0]], "relaxed_in": "r²SCAN+rVV10", "starting_structure": "a calculated one from the Open Quantum Materials Database"}, "ground_state": {"method": "r²SCAN+rVV10", "program": "dft", "energy_above_hull_meV_per_atom": 65, "magnetic_order": "ferromagnetic", "kind_of_order_is_decided_in_this_method": false}, "notes_on_the_results": {"notes": ["Spin–orbit coupling is added to the collinear state by second variation. In r²SCAN the spin moments within atomic spheres are Ni 0.16 μB.", "The easy axis is c. Spins at right angles to it, along a, cost 0.157 meV per magnetic atom more, so K = 0.149 MJ/m³, to within about 0.058 from the k-points and how they are summed.", "In meV per magnetic atom, the energy along a less that along c is made of +0.041 from spin–orbit coupling in second variation with smearing, +0.117 from removing the smearing and +0.000 from the dipolar fields between the atoms (without a sample's shape). Half the change in each element's spin–orbit energy is Ba −0.002, Ni +0.054, Cu +0.001, Sb −0.020. That splits what two elements cause together equally between them, and would add up to the first part if second order were exact. The shares leave out what removing the smearing adds, so they are at best a rough guide to which element causes the anisotropy.", "Orbital moments are means over a site's atoms, projected on orthogonalised (Löwdin) atomic orbitals, in second variation, and positive where parallel to the atom's spin.", "The dipolar part is summed over the spin density of the run without spin–orbit coupling. It leaves out each atom's field on itself, taking an atom to be all the points that lie nearest to it.", "In its projected form, r²SCAN sees the spin density only along the direction that is being tested, so a tilt of the spins away from that direction has no exchange field.", "The finest k-mesh has 2,592 points. The directions' energies are summed on it by tetrahedra, which have no smearing but converge more slowly with the k-mesh. The density, the spin and orbital moments and the elements' shares have a Gaussian smearing of 0.1 eV. The PAW data and the cutoff, of 528 eV, are the defaults of the DFT code.", "The remaining notes are on the crystal's structure and ground state.", "The magnetic order is undecided, since the lowest states are too close to rank with confidence. DFT often gives a metal weak moments that the real one lacks, so this one's may not be real."]}, "run_times": {"this_property": ["r²SCAN single point (6 atoms, 324 k-points, spin-polarised): 55 s on 4 vCPUs (Intel Xeon).", "NumPy and SciPy, dipolar sum over the spin density: 8 s on 4 vCPUs (Intel Xeon).", "r²SCAN single point with force-theorem magnetic anisotropy, continued from the converged state (6 atoms, 324 k-points, 2,592-point k-mesh for the non-self-consistent bands, spin-polarised): 5.0 min on 4 vCPUs (Intel Xeon).", "Together these used 24 vCPU-minutes."]}}